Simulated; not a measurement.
{"formula": "NaNi(CO3)(SO4)", "space_group": "P2_1", "property": "magnetic ordering temperature, exchange couplings and magnons", "method": {"name": "r²SCAN+U (U = 2.4 eV on Ni) fit to collinear orders' energies, with a classical Monte Carlo", "program": "The DFT code and UppASD 6.0.2", "known_error": "On oxides and fluorides with a U it was mostly too low, and came within a quarter of the measured ordering temperature for 7 of 9 in our first test but only 1 of 11 in a second, where it gave 0.1 to 2 times the measured one, and it was far too high for a ferromagnetic iodide."}, "notes": ["The couplings are from the energies of collinear orders, with the relaxed crystal held. 16 runs were made, in cells of up to 44 atoms. The k-meshes have 16 to 36 points.", "The Curie–Weiss temperature is much rougher than an ordering temperature, and can have the wrong sign where couplings compete.", "A coupling's neighbours are the number of such pairs that an atom of its first site has, on average.", "With the same couplings, quantum spins S would have mean-field and Curie–Weiss temperatures (S + 1)/S times as large as these classical ones.", "With a U the couplings and magnons may still be too strong. Classical spins order too low, which can hide that in the temperature.", "The remaining notes are on the crystal's structure and ground state.", "In our tests on oxides of divalent Mn or Ni, the gap in r²SCAN with a U was mostly too narrow, by up to 1.8 eV.", "r²SCAN+U can choose the wrong magnetic order, or give one to a crystal that really has none."], "caution": "Some of these results are doubtful; see the notes after them.", "values": {"neel_temperature_K": 15, "mean_field_temperature_K": 40, "curie_weiss_temperature_K": -23, "model_keeps_the_order": true, "magnon_bandwidth_meV": 26, "fastest_magnon_speed_km_per_s": 16, "mean_spins_with_what_they_induce_μB": {"Ni": 1.0}, "chief_couplings": [{"pair": "Ni–Ni", "distance_Å": 4.76, "neighbours": 2, "spins": "half opposed", "J_meV": -0.06}, {"pair": "Ni–Ni", "distance_Å": 5.0, "neighbours": 2, "spins": "parallel", "J_meV": 1.23}, {"pair": "Ni–Ni", "distance_Å": 5.03, "neighbours": 2, "spins": "half opposed", "J_meV": -0.12}, {"pair": "Ni–Ni", "distance_Å": 6.47, "neighbours": 2, "spins": "opposed", "J_meV": -4.02}, {"pair": "Ni–Ni", "distance_Å": 7.52, "neighbours": 2, "spins": "half opposed", "J_meV": 0.01}, {"pair": "Ni–Ni", "distance_Å": 7.58, "neighbours": 2, "spins": "half opposed", "J_meV": -0.02}, {"pair": "Ni–Ni", "distance_Å": 8.18, "neighbours": 2, "spins": "opposed", "J_meV": 0.02}]}, "structure": {"cell": {"a": 5.003, "b": 6.47, "c": 9.028, "beta": 88.92}, "sites": [["Na", "2a", 0.2152, 0, 0.2667], ["Ni", "2a", 0.2285, 0.2048, 0.8518], ["C", "2a", 0.3259, 0.2036, 0.5913], ["S", "2a", 0.2882, 0.7115, 0.9263], ["O", "2a", 0.0877, 0.2139, 0.6501], ["O", "2a", 0.1462, 0.7188, 0.0714], ["O", "2a", 0.2122, 0.5269, 0.8405], ["O", "2a", 0.2268, 0.8913, 0.8355], ["O", "2a", 0.3743, 0.1862, 0.4581], ["O", "2a", 0.4183, 0.1989, 0.0441], ["O", "2a", 0.5051, 0.2117, 0.6932]], "relaxed_in": "r²SCAN+U (U = 2.4 eV on Ni)", "starting_structure": "a calculated one from the Materials Project"}, "ground_state": {"method": "r²SCAN+U", "program": "dft", "energy_above_hull_meV_per_atom": 89, "magnetic_order": "antiferromagnetic"}, "notes_on_the_results": {"notes": ["They are fitted to E = −Σ J e·e over pairs of unit vectors, so a positive J favours parallel spins. There are 7 couplings, out to 8.2 Å, which take in those of longer bonds. The fit has no separate term for one bond within that reach, at 8.18 Å, so its coupling is either missing or taken in by others. The fit misses the energies by 0.00 meV per spin, where those energies span 11 meV per spin.", "All of one atom's couplings add up to: Ni +10.4 meV. In such a sum each counts as positive where it favours this order. In the model, parallel spins lie 8.2 meV per spin above this order, with the structure held.", "In the model this order is stable against every small turn, so no spiral, canting or other order lies lower.", "In one direction its order has next to no stiffness, since its layers or chains are hardly coupled or since couplings cancel, and a lone layer or chain of such spins never quite orders. So the Monte Carlo's figure is only an estimate: the temperature at which the order spreads across the finite sample that was simulated, or across one of its layers. Whether and where the real crystal orders would depend on its anisotropy and on quantum fluctuations, which are left out.", "The magnons are from linear spin-wave theory without anisotropy. The lowest branch's long waves travel at up to 12 km/s. Another branch, with little or no gap, reaches 16 km/s, by the same theory in our own scripts. The second is taken as the magnons' speed.", "The remaining notes are on the crystal's structure and ground state.", "The crystal's relaxation moved far from the starting structure."]}, "run_times": {"this_property": ["r²SCAN+U single point, 15 runs (spin-polarised): from 16 s (22 atoms, 36 k-points) to 51 s (44 atoms, 24 k-points) on 16 vCPUs (Intel Xeon), summing to 7.4 min.", "r²SCAN+U single point (22 atoms, 36 k-points, spin-polarised): 44 s on 4 vCPUs (Intel Xeon).", "UppASD, classical Heisenberg Monte Carlo temperature scan with the model's ground state and spin waves (4 spins and 28 couplings per cell, supercells of some thousands of spins): 38 s on 16 vCPUs (AMD EPYC).", "Together these used 2.2 vCPU-hours."]}}